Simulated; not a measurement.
{"formula": "Y3Rh2Sn7", "space_group": "Cmmm", "property": "electric field gradients and quadrupole couplings", "method": {"name": "r²SCAN", "program": "dft", "known_error": "In our tests on 74 crystals, 83 quadrupole couplings of various elements lay typically 10% from the measured ones, and within 25% four times in five, though small ones can be far off."}, "notes": ["The gradients are for atoms at rest. Vzz is the tensor's principal value of largest size. A site's number counts its element's sites in the structure's order.", "Spin–orbit coupling is left out, which can move the gradients at and beside Sn. In our tests it moved some heavy elements' by next to nothing, and Bi's in Bi₂Se₃ by over half."], "caution": "Some of these results are doubtful; see the notes after them.", "structure": {"cell": {"a": 4.649, "b": 27.768, "c": 4.484}, "sites": [["Y", "2a", 0, 0, 0], ["Y", "4j", 0, 0.3184, 0.5], ["Rh", "4i", 0, 0.1302, 0], ["Sn", "2c", 0.5, 0, 0.5], ["Sn", "4i", 0, 0.2211, 0], ["Sn", "4i", 0, 0.4117, 0], ["Sn", "4j", 0, 0.0851, 0.5]], "relaxed_in": "r²SCAN", "starting_structure": "a calculated one from the Alexandria database"}, "values": {"sites": {"Y1": {"Vzz_1e21_V_per_m2": 1.51, "asymmetry": 0.15}, "Y2": {"Vzz_1e21_V_per_m2": 0.13, "asymmetry": 0.94}, "Rh": {"Vzz_1e21_V_per_m2": -0.79, "asymmetry": 0.74, "Vzz_axis": "along b (towards a neighbouring Sn)"}, "Sn1": {"Vzz_1e21_V_per_m2": 11.8, "asymmetry": 0.29}, "Sn2": {"Vzz_1e21_V_per_m2": 13.3, "asymmetry": 0.71}, "Sn3": {"Vzz_1e21_V_per_m2": 17.4, "asymmetry": 0.44}, "Sn4": {"Vzz_1e21_V_per_m2": 25.1, "asymmetry": 0.19}}}, "ground_state": {"method": "r²SCAN", "program": "dft", "energy_above_hull_meV_per_atom": 87, "magnetic_order": "none"}, "notes_on_the_results": {"notes": ["At Rh, a coarser mesh of k-points changes the gradient by 10%.", "By Löwdin's projections, Rh's d orbitals hold 8.54 electrons, and dxy + dx²−y² − (dxz + dyz)/2 − dz² is −0.03, with z along the axis of Vzz. These counts move charge from anions to cations, so they compare only between sites with like neighbours, and to about 0.03 electron. A positive imbalance makes Vzz more positive, but uneven p orbitals, which aren't counted, often outweigh it.", "At Y1, Y2, Sn1, Sn2, Sn3 and Sn4, a coarser mesh of k-points may change the gradient by up to a quarter, or by 0.04 × 10²¹ V/m² where it is small.", "Where the asymmetry is near 1, Vzz's sign and axis say little."]}, "run_times": {"this_property": ["r²SCAN single point with electric field gradients, 2 runs (12 atoms): 15 s (630 k-points) and 20 s (324 k-points) on 16 vCPUs (Intel Xeon).", "r²SCAN single point (12 atoms, 324 k-points): 27 s on 16 vCPUs (Intel Xeon).", "Together these used 17 vCPU-minutes."]}}